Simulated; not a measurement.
{"formula": "Tl4RhSbCl12", "space_group": "P4/mmm", "property": "refractive index and optical absorption", "method": {"name": "r²SCAN+rVV10 by independent particles, moved to HSE06's gap, without excitons, local fields, phonons or spin–orbit coupling", "program": "dft"}, "notes": ["The onsets share the error of HSE06's gap. In our tests on 13 compounds of Ru, Rh or Os without moments, to which it gave under 2.3 eV, HSE06's gap was always wider than the measured one, by 0.35 eV on average.", "In our tests on five halides of Tl or Pb, HSE06's gap with the coupling was 0.4 to 1.0 eV narrower than the measured one."], "caution": "Some of these results are doubtful; see the notes after them.", "structure": {"cell": {"a": 6.86, "c": 9.892}, "sites": [["Tl", "4i", 0, 0.5, 0.2184], ["Rh", "1a", 0, 0, 0], ["Sb", "1d", 0.5, 0.5, 0.5], ["Cl", "2g", 0, 0, 0.2373], ["Cl", "2h", 0.5, 0.5, 0.2566], ["Cl", "4j", 0.2416, 0.2416, 0], ["Cl", "4k", 0.2544, 0.2544, 0.5]], "relaxed_in": "r²SCAN+rVV10", "starting_structure": "a guess, made by putting other elements into another crystal's structure, and relaxing or resizing it with learned potentials"}, "values": {"refractive_index_at_long_wavelengths": 2.11, "electronic_permittivity": 4.44, "refractive_index_at_589_nm": 2.07, "refractive_index_at_589_nm_by_polarisation": {"across c": 2.28, "along c": 1.65}, "birefringence_at_long_wavelengths": 0.037, "birefringence_at_589_nm": 0.631, "abbe_number": null, "onset_of_direct_absorption_at_1_per_μm_eV": 1.88, "onset_above_band_gap_eV": 0.41, "onset_of_direct_absorption_at_10_per_μm_eV": 2.06, "direct_absorption_at_589_nm_per_μm": 9.8, "efficiency_of_an_ideal_solar_cell_0.5_μm_thick_by_direct_absorption_percent": 14.3}, "ground_state": {"method": "r²SCAN+rVV10", "program": "dft", "energy_above_hull_meV_per_atom": 0, "magnetic_order": "none"}, "notes_on_the_results": {"notes": ["The shift to HSE06's gap, of 0.96 eV, is probably set by d or f levels. It would then be false for the other transitions, and this spectrum far from the real one.", "Every transition is moved up by 0.96 eV, which makes the least direct gap 1.85 eV, as in HSE06. The band gap in HSE06 is 1.47 eV, and without phonons nothing is absorbed between the two. The calculated cell is nearly 2 copies of a smaller one, whose bands it folds together, so the least direct gap here may be an indirect gap of that smaller cell.", "The transition across r²SCAN+rVV10's least direct gap, at Γ in this cell's folded zone, is forbidden or nearly so: its Kane energy 2|p|²/m is under 0.01 eV. The first transition at that point whose mean Kane energy is 1 eV or more lies 3.04 eV higher.", "Some polarisation reaches 1 per μm at 1.85 eV, and at 1.95 eV all of them do, a spread of 0.09 eV. By axis, it is first reached at 1.95 eV across c and 1.85 eV along c.", "Up to 9 eV, the mean ε₂, smoothed by 0.1 eV, has 5 peaks, of which the lowest in energy and the most prominent are 1.4 at 2.1 eV, 0.70 at 3.1 eV, 2.5 at 4.9 eV and 7.3 at 7.7 eV.", "Light of 589 nm lies above the direct gap, so the index there is the real part of a complex one, which we haven't tested and which can change fast with the wavelength. The mean index doesn't rise from 656 nm to 486, where it is 2.39 and 2.14, so it has no Abbe number.", "The mean indices, the absorption, its onsets and the efficiency are from n and k averaged over the three principal polarisations, whose permittivities are the eigenvalues of the complex tensor. The electronic permittivity is the mean of those eigenvalues in the static limit, and so needn't be the mean index squared. At 589 nm the three polarisations have indices of 1.65, 2.28 and 2.28, and coefficients 4πk/λ of 20, 4.9 and 4.9 per μm. Where the polarisations differ much, a real film or powder can be far from their mean, depending on its grains' size and orientation.", "Sunlight (AM1.5G) offers 30.0 mA/cm² above the band gap of 1.47 eV, of which a film 500 nm thick on a mirror, with no reflection at its front, absorbs 13.5 by direct transitions. With only the radiative loss of a perfect absorber with that gap, a film's efficiency would be 14.3%. That is as uncertain as the absorption near the edge.", "The shift exceeds the gap that it corrects, so the strength of the absorption near the edge is uncertain. If p, d or f levels of Tl and Sb form a band edge, spin–orbit coupling mixes them, which can brighten a weak or forbidden transition, though not one that parity forbids, and can shrink the spread between polarisations.", "Spin–orbit coupling, which is left out, narrows the band gap by 0.05 eV, and may move the onsets by as much.", "The remaining notes are on the crystal's structure and ground state.", "In our tests on compounds of Rh, Ir, Pd, Pt or Au with oxygen or a halogen, so narrow a gap in r²SCAN+rVV10 was typically 45 to 65% narrower than HSE06's, which may itself be too wide."], "on_the_method": {"known_error": "In our test on pyrite, in which so large a shift was set by d levels, this method put the edge of absorption over 1 eV too high."}}, "run_times": {"this_property": ["HSE06 single point (18 atoms, 32 k-points): 14 s on 16 vCPUs (AMD EPYC).", "r²SCAN+rVV10 single point with independent-particle optics (18 atoms, 72 k-points, 174 bands, k·p interpolation between the k-points): 2.0 min on 4 vCPUs (Intel Xeon).", "r²SCAN+rVV10 single point with independent-particle optics (18 atoms, 72 k-points, 1 k-point for the optics, 33 empty bands): 50 s on 4 vCPUs (Intel Xeon).", "Together these used 15 vCPU-minutes."]}}